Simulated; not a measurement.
{"material": "amorphous Si₅₈Mg₄₂ oxide", "nominal_atomic_percent": {"Mg": 16.28, "O": 61.24, "Si": 22.48}, "how_its_cells_were_made": "The learned potential PET-MAD-S 1.6 cooled 6 melts of about 98 atoms (starting temperature 3600 to 4200 K) at 78 to 93 K/ps, with its pressure corrected to DFT's, to 45% of their starting temperature, and then to 300 K in a few ps. VASP, in r²SCAN+rVV10 without spin, then relaxed each glass's atoms and volume at 0 K. Springs kept the hot anions from pairing. So fast a quench leaves more disorder than a real glass has, and the composition may really crystallise or unmix.", "cell": "Number 4 of 6. One cell's values scatter about the glass's.", "atoms_in_the_cell": {"Mg": 16, "O": 60, "Si": 22}, "structure": {"method": "A learned potential's quench, last relaxed in r²SCAN+rVV10 by our DFT code.", "cubic_cell_side_angstrom": 10.561, "positions_angstrom": {"Mg": [[9.9, 9.29, 7.92], [7.12, 10.53, 9.04], [2.66, 0.59, 4.88], [4.2, 2.02, 7.03], [1.27, 1.99, 7.28], [3.49, 1.53, 2.2], [9.14, 4.48, 7.57], [8.87, 2.27, 1.96], [7.29, 6.12, 4.52], [4.22, 9.44, 7.74], [10.11, 6.89, 5.6], [6.13, 4.62, 1.82], [7.13, 2.73, 10.11], [8.28, 10.09, 3.99], [9.37, 6.93, 9.19], [6.39, 2.37, 4.12]], "O": [[0.99, 1.34, 9.28], [8.95, 4.95, 9.43], [4.32, 0.16, 6.03], [0.19, 4.49, 0.84], [7.98, 4.02, 1.19], [7.02, 4.33, 7.71], [3.7, 3.05, 8.6], [2.02, 1.97, 3.41], [6.9, 1.83, 8.29], [0.13, 6.98, 3.79], [2.75, 3.91, 0.43], [2.62, 2.53, 5.87], [9.09, 6.46, 0.81], [0.76, 8.45, 1.66], [5.6, 9.77, 1.9], [9.04, 10.44, 5.83], [2.18, 9.8, 10.44], [4.56, 5.35, 7.4], [8.31, 8.14, 7.94], [10.52, 9.69, 3.86], [6.64, 6.61, 6.53], [3.2, 0.46, 8.28], [8.87, 5.12, 5.3], [5.69, 4.34, 3.87], [2.12, 5.62, 6.62], [0.27, 8.61, 6.33], [3.57, 8.07, 2.43], [2.81, 4.34, 3.94], [5.83, 2.65, 6.02], [8.59, 2.86, 6.39], [4.55, 7.17, 0.18], [1.52, 5.52, 9.28], [3.4, 1.56, 0.17], [9.22, 2.28, 10.53], [9.14, 0.25, 8.84], [3.6, 7.82, 7.07], [5.49, 1.84, 2.38], [4.35, 5.62, 2.29], [8.19, 7.89, 5.15], [10.4, 0.04, 0.62], [6.35, 9.29, 6.64], [2.15, 6.33, 1.05], [3.49, 10.47, 3.28], [7.12, 8.03, 0.44], [0.02, 8.43, 9.61], [8.8, 8.45, 2.49], [5.61, 9.11, 9.17], [5.37, 3.61, 0.13], [6.34, 6.45, 9.12], [8.41, 2.92, 3.77], [7.08, 6.37, 2.56], [7.89, 0.63, 2.35], [6.61, 0.44, 4.61], [4.15, 6.24, 4.98], [5.23, 8.81, 4.34], [0.3, 3.44, 4.81], [1.06, 0.49, 5.97], [10.28, 6.15, 7.49], [0.47, 3.73, 7.62], [6.61, 0.91, 0.13]], "Si": [[1.05, 5.22, 7.76], [6.4, 0.63, 1.69], [1.9, 3.12, 4.51], [10.42, 8.28, 2.98], [5.86, 7.77, 10.0], [3.62, 6.82, 1.45], [10.53, 9.96, 5.51], [7.96, 7.33, 1.64], [2.49, 0.64, 9.69], [3.92, 3.13, 10.15], [9.24, 3.58, 4.96], [0.68, 9.23, 0.28], [9.18, 4.84, 0.44], [7.46, 8.07, 6.58], [7.05, 2.78, 7.03], [1.62, 5.03, 0.25], [5.62, 10.03, 5.36], [4.48, 9.27, 2.97], [10.0, 1.03, 9.94], [6.07, 5.67, 7.74], [4.23, 5.09, 3.86], [3.58, 6.36, 6.52]]}}, "density": {"method": "The volume that VASP's r²SCAN+rVV10 gave after the learned potential's quench.", "known_error": "It was 4% from the measured density (root mean square) in 45 oxide glasses and dense films.", "g_per_cm3": 2.77}, "thermal_conductivity": {"method": "Calculated by the harmonic theory of Allen and Feldman, in r²SCAN+rVV10 without spin, by our plane-wave PAW DFT code. That relaxed the cell's atoms again at its volume, to 0.003 eV/Å, and found its force constants by perturbation theory, at 500 eV and Γ. They were interpolated to 4×4×4 wavevectors, with the long-ranged forces of the Born charges. A mode's diffusivity sums its couplings to the others by the heat flux, and we gave that sum's delta function a Gaussian's standard deviation of 1.5 meV, which is four spacings of the lower half of the modes. The modes have Bose–Einstein statistics, and the structure is frozen at every temperature. Anharmonicity, the long free paths of sound waves, any electrons' heat and a film's interfaces are left out.", "known_error": "It usually reads low, and it failed its check on films. For about 55 bulk oxide glasses at room temperature, it gave a median 0.8 of the measured value, and 0.65 to 1.1 for eight in ten. About a quarter of those were measured as diffusivities, which we multiplied by our own heat capacities. For 19 oxide and nitride films the median was 0.8 too, but that range was 0.5 to 1.6, and it predicted the changes between one laboratory's films no better than assuming none. In–Zn and In–Ga–Zn oxides read 0.45 to 0.75, and no oxide of Hf or Zr could be checked. Other temperatures are nearly unchecked, and the cold values can be much lower still, as Si₃N₄'s was at 100 K.", "at_300_k_w_per_m_k": 1.1, "along_x_y_and_z_at_300_k_w_per_m_k": [1.07, 1.02, 1.21], "by_temperature_w_per_m_k": {"100 K": 0.516, "150 K": 0.749, "200 K": 0.91, "250 K": 1.02, "300 K": 1.1, "400 K": 1.2, "500 K": 1.26, "600 K": 1.3}}, "dielectric_response": {"method": "Perturbation theory in r²SCAN+rVV10 by our DFT code, on a shifted 2×2×2 mesh, with the ions' part from the harmonic modes at Γ. One soft mode can dominate that part in a cell.", "known_error": "These weren't themselves checked against measurements. In 356 oxide cells both constants were a median 2% above those of a method in VASP, whose static constant erred by about 25% against measured oxides. That one was 1.6 to 1.8 times too high for five of nine films with much La or Zr, and only 0.4 to 0.6 of the four highest measured constants, those of Nb₂O₅, SrTa₂O₆, LaLuO₃ and a bismuth borate.", "electronic_dielectric_constant": 2.54, "static_dielectric_constant": 6.64, "mean_born_charges_e": {"Mg": 2.05, "O": -1.69, "Si": 3.12}}, "run_times": ["r²SCAN+rVV10 relaxation, perturbation theory with a field and Allen–Feldman sums in our DFT code (98 atoms): 342 s on 16 vCPUs (AMD EPYC)."]}